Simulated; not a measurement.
{"fragment": "SiH3SiH2", "formula": "Si2H5", "covered_by": "dmap*, 3 in the cell, or 1.9 a nm²", "abbreviations": {"dmap": "1-dimethylamino-2-propoxide, C5H12NO"}, "face": "NiSi(111)", "about": "Part of a network of reactions for the thermal atomic layer deposition of NiSi on itself. The slab was cut from the crystal at rev-vdW-DF2's lattice (a = 5.156, b = 3.364, c = 5.600 Å), and is 8.2 Å thick, with its lowest 57% of atoms held and Ni and Si outermost. In rev-vdW-DF2 it had the lowest surface energy, by only 1 to 3%, of 39 endings of 9 low-index faces that aren't polar, each in its smallest cell, at chemical potentials midway between those of the film's equilibria with its two neighbouring solids. In rev-vdW-DF2's tests of this slab with Cl, CO and an adatom, a finer k-mesh than the energies' moved an energy of adsorption by up to 0.01 eV (0.8%), a wider cell (where the site was the same) by 0.009 eV (0.7%), and more held layers by 0.03 eV (2.3%), where the percentages are of those energies' mean size.", "method": "Plane-wave PAW DFT in our DFT code. rev-vdW-DF2 made the structures and vibrations, from starts that learned potentials proposed, and r²SCAN+rVV10, optB88-vdW and RPBE are single points on those structures. optB88-vdW is close kin to rev-vdW-DF2, so their agreement shows little. RPBE has no dispersion, so it binds large fragments too weakly, to the slab and to each other. A star marks what is adsorbed. Energies are electronic, with no zero-point energy unless they say so. PET-MAD ran with D3 dispersion. The slab is Ni56Si64, with its lowest 68 atoms held, in a cell of 1.54 nm² by 27.5 Å, with a dipole correction. Its k-mesh is 2×2 shifted for structures and 3×3 shifted for energies, which are extrapolated from a Gaussian smearing of 0.2 eV. Each energy had a search for lower electronic states. rev-vdW-DF2's also tested for a magnet, and the other methods have spin only where it found one. In a bond or a structure the slab's atoms are marked (s) and the layer's (l), and z is from the slab's highest atom under the layer alone. Atoms count as bonded within 1.22 times the sum of their covalent radii plus 0.1 Å, and hollows of different stacking aren't told apart. Wavenumbers are with the slab held still, so by the reduced mass the stretch of a bond to one of its atoms is too low, by up to about half where that atom is much the lighter. The layer is held still too, so the stretch of a heavy atom's bond to one of its light atoms can be several times too low. The layer's copies are spectators, and whatever the equation names is added to them. Every structure has that same count, which stay whole on the slab but are arranged anew, and its energy is taken against the layer alone, as its own search arranged it, which needn't be the lowest way. What is added can squeeze the spectators into the rest of a small cell, which can cost more than on a wide face at this coverage. Only a metal atom that is added, bare or in a complex, may bond to spectators, and not if one of its ligands is their like. Any other bond to one counts as another species, and so as another step. Whether such a layer would form, or last at a process's temperature, isn't tested here.", "the_layer_alone_in_rev-vdW-DF2": {"copies_by_their_bonds": {"N to 1 Si; O to 1 Si": 3}}, "known_errors": ["Against 9 binding energies of H, O and small molecules on Ru, Rh and Ir, derived from measurements, the mean absolute error was 0.33 eV (29% of the mean size) in rev-vdW-DF2, 0.49 (43%) in r²SCAN+rVV10, 0.33 (29%) in optB88-vdW and 0.29 (25%) in RPBE. In rev-vdW-DF2, all of them were too strong. RPBE's error is mostly that of NH₃ and two alkanes, which it binds too weakly or not at all. In rev-vdW-DF2, 7 differences between them of over 0.2 eV (0.61 on average) were 25% off, and 100% had the right sign. So rev-vdW-DF2 missed our pass mark (0.2 eV and 25%, with differences under 50% off and 85% right in sign). Trends between faces are barely tested. No measured case had a halogen, a precursor or a large ligand, or was on Mo or a compound.", "That check is of clean faces. Among spectators only two values were checked, water's binding among O on Ru and CO's barrier to burning among O on Rh (with 0.44 of a layer, against the measured 0.5), and the mean absolute error was 0.18 eV (20% of the mean size) in rev-vdW-DF2, 0.33 (37%) in r²SCAN+rVV10, 0.18 (21%) in optB88-vdW and 0.27 (30%) in RPBE. These are too few for a pass.", "A lower arrangement may exist. A fragment that is no step's reactant has seldom had such a start.", "Of 161 random states and tops on covered faces, a search twice as long from another seed found one lower by over 0.1 eV for 29 (18%), by 1.12 eV at most, and only a higher one for 25. It found one for 1 of the 2 that had none.", "In 14 random cases with no spin in the narrower cells, VASP's r²SCAN+rVV10 gave the saddles' heights over their two ends within 0.008 eV of this program's on average (1.0% of their mean size), and 0.04 eV at worst."], "search": "The learned potential PET-MAD relaxed 64 starts, and then 32 changes to the lowest. Some were set aside, as a spectator rose out of contact with the slab (1 start); it broke up (1 start). Another learned potential relaxed the lowest again. DFT relaxed 4 of the proposed structures.", "reaction": "2 SiH4(g) → SiH3SiH2* + 1.5 H2(g)", "its_energy_eV": {"covered": {"r²SCAN+rVV10": -0.83, "optB88-vdW": -0.9, "RPBE": -0.18, "signs": "agree"}, "clean": {"rev-vdW-DF2": -0.99, "r²SCAN+rVV10": -1.07, "optB88-vdW": -1.01, "RPBE": -0.38}}, "rise_from_the_clean_face_eV": {"r²SCAN+rVV10": 0.24, "optB88-vdW": 0.11, "signs": "agree"}, "in_rev-vdW-DF2": {"bonded": "Si to 1 Si", "bonded_on_the_clean_face": "Si to 1 Si", "bonds_to_the_slab_Å": {"Si1–Si(s)": [2.37]}, "own_bonds_Å": {"Si1–H2": 1.5, "Si1–H3": 1.51, "Si1–Si4": 2.36, "Si4–H5": 1.49, "Si4–H6": 1.5, "Si4–H7": 1.5}, "bader_charge_e": -0.13, "bader_charges_e": {"Si1": 1.31, "H2": -0.64, "H3": -0.65, "Si4": 1.82, "H5": -0.66, "H6": -0.66, "H7": -0.66}, "work_function_eV": {"the_layer_alone": 2.56, "with_it": 3.28}, "wavenumbers_cm-1": "57 77 96 108 183 258 368 422 478 488 630 665 847 890 921 934 2077 2090 2122 2137 2153", "to_the_nearest_spectators_Å": ["H3–H(l) 3.02", "Si4–H(l) 3.02", "Si1–O(l) 3.31"], "structure_Å": "Si1 0.00 0.00 2.24; H2 -1.00 1.11 2.39; H3 1.31 0.54 2.75; Si4 -0.65 -1.70 3.75; H5 -1.96 -1.43 4.41; H6 -0.77 -3.03 3.09; H7 0.34 -1.84 4.87; Si(s) 0.25 -0.63 -0.03; H(l) 3.30 2.69 2.01; H(l) 1.83 -3.40 4.01; O(l) -3.05 -0.88 1.30"}, "notes": ["Some of the clean face's values are from a cell of another width."], "run_times": ["a search for a fragment's layers with the learned potential PET-MAD (272 atoms): 9,160 s on 16 vCPUs (AMD EPYC).", "anneals by molecular dynamics, and relaxations with a learned potential, and not DFT (177 atoms): 153 s on one shared H100.", "relaxations with a learned potential, and not DFT, 2 runs (177 to 184 atoms): 1 to 2 s each on one shared H100.", "rev-vdW-DF2 relaxation of a slab in our DFT code, 8 runs (177 to 184 atoms): 162 to 379 s each on 16 vCPUs (AMD EPYC, Intel Xeon).", "rev-vdW-DF2 single point on a slab in our DFT code, with a search for lower electronic states, 5 runs (177 to 184 atoms): 72 to 1,631 s each on 16 vCPUs (AMD EPYC, Intel Xeon).", "a search for a fragment's poses with the learned potential PET-MAD (127 atoms): 267 s on 16 vCPUs (AMD EPYC).", "a search for a fragment's poses among spectators with the learned potential PET-MAD (184 atoms): 993 s on 16 vCPUs (Intel Xeon).", "r²SCAN+rVV10 single point on a slab in our DFT code, with a search for lower electronic states, 2 runs (177 to 184 atoms): 977 to 1,168 s each on 16 vCPUs (Intel Xeon).", "optB88-vdW single point on a slab in our DFT code, with a search for lower electronic states, 2 runs (177 to 184 atoms): 128 to 134 s each on 16 vCPUs (Intel Xeon).", "RPBE single point on a slab in our DFT code, with a search for lower electronic states, 2 runs (177 to 184 atoms): 72 to 108 s each on 16 vCPUs (Intel Xeon).", "rev-vdW-DF2 force constants of an adsorbate by finite differences in our DFT code, 2 runs (184 atoms): 455 to 667 s each on 16 vCPUs (AMD EPYC)."]}